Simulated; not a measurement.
{"formula": "K2UF6", "space_group": "P-62m", "property": "band gap", "method": {"name": "HSE06, without phonons or spin–orbit coupling", "program": "dft", "known_error": "We have no test on such magnets, and in our tests on four magnetic dioxides of actinides HSE06 missed the measured gap by 0.3 eV on average."}, "notes": ["Whether the gap is direct is judged in the zone of the magnetic cell, which is twice as large as the crystal's primitive cell and folds its bands.", "Spin–orbit coupling, which is left out, splits a partly filled f shell, and may change this gap markedly.", "The remaining notes are on the crystal's structure and ground state.", "The ground state's moments on uranium are the spins alone, without the orbital moments that spin–orbit coupling brings. The real moments on uranium, and their order, may be quite different, or they may vanish.", "r²SCAN+U can choose the wrong magnetic order, or give one to a crystal that really has none."], "structure": {"cell": {"a": 6.548, "c": 3.713}, "sites": [["K", "2c", "1/3", "2/3", 0], ["U", "1b", 0, 0, 0.5], ["F", "3f", 0.2272, 0, 0], ["F", "3g", 0.6536, 0, 0.5]], "relaxed_in": "r²SCAN+U (U = 1 eV on uranium)", "starting_structure": "a measured one from the Crystallography Open Database"}, "values": {"band_gap_eV": 3.56, "gap_type": "direct", "least_direct_gap_eV": 3.56, "band_gap_with_spin_orbit_eV": null, "sizes_of_the_largest_moments_within_atomic_spheres_μB": {"U": 1.71}}, "ground_state": {"method": "r²SCAN+U", "program": "dft", "energy_above_hull_meV_per_atom": 0, "band_gap_eV": 1.97, "band_gap_with_spin_orbit_eV": 1.65, "magnetic_order": "antiferromagnetic"}, "notes_on_the_results": {"notes": ["HSE06 with spin–orbit coupling isn't set up here for magnets. The change that the coupling makes in r²SCAN+U would leave a gap of 3.23 eV, but what it does to this partly filled shell there needn't hold in HSE06."]}, "run_times": {"this_property": ["HSE06 single point with band energies, 2 runs (18 atoms, 48 k-points, bands at 4 k-points, spin-polarised): 2.6 to 3.2 min each on 16 vCPUs (AMD EPYC).", "PBEsol+U single point, 2 runs (18 atoms, 18 k-points, spin-polarised): 7 s each on 4 vCPUs (AMD EPYC).", "PBEsol+U search for the lowest filling of the orbitals (18 atoms, 18 k-points, spin-polarised, light settings): 19 s on 4 vCPUs (AMD EPYC).", "Together these used 96 vCPU-minutes."]}}